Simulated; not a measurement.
{"formula": "BP", "space_group": "F-43m", "property": "a calculation that gave no result", "of": {"calculation": "a search for hops corrected by DFT", "settings": {"ion": "P", "by": "interstitial", "charge": 0, "directions": 1}}, "method": {"name": "a search for hops corrected by DFT, for the crystal as relaxed in r²SCAN", "program": "UPET 0.3.1, and the DFT code"}, "notes": ["The remaining notes are on the crystal's structure and ground state.", "The gap in r²SCAN is typically 20 to 30% too narrow, by our tests."], "structure": {"cell": {"a": 4.537}, "sites": [["B", "4a", 0, 0, 0], ["P", "4c", 0.25, 0.25, 0.25]], "relaxed_in": "r²SCAN", "starting_structure": "a measured one from the Crystallography Open Database"}, "ground_state": {"method": "r²SCAN", "program": "dft", "energy_above_hull_meV_per_atom": 0, "magnetic_order": "none"}, "notes_on_the_results": {"notes": ["No barrier is given for interstitial P in a neutral cell, since DFT didn't settle the saddle in 10 steps from the learned potential's structure. The search ran in the learned potential PET-MAD, in a supercell of 54 atoms that repeats every 9.6 Å, with the crystal's lattice held. The supercell is neutral, but its interstitial may pass charge to the crystal's bands, and a real one may be charged. As the potential relaxes it in this supercell, without DFT, the interstitial can rest in several forms. Form A is a pair of P atoms 1.99 Å apart that share one P site. Form B, which is 0.41 eV higher, is at (0.14, 0.14, 0.64), with 3 B at 1.96 Å and 3 P at 2.13 Å. In r²SCAN, form B is the lowest, and form A is 0.04 eV higher. As DFT relaxed form B, an atom moved 0.8 Å, so its energy may be another form's. Energies are counted from the interstitial's lowest form, and the potential's values, in the same supercell, are in brackets. Those, and the lengths of the hops, come from structures that the potential relaxed and DFT didn't. The interstitial's hop calculated in r²SCAN is one from form B to form A, in which 2 atoms move together, by 1.09 and 1.04 Å, with its saddle at 0.55 eV (0.49). DFT's steps broke off before they had settled the saddle at 0.55 eV, so that energy is only the last step's, and is no result. The potential's own energies, on structures that it relaxed and DFT didn't, give 0.49 eV in this supercell. Taken as they stand, DFT's give a path in all three directions at 0.55 eV. That figure comes from a run that broke down, so it is no result. For such a defect a potential can be much farther from DFT than for a simple ion in a salt. In the supercell the potential has 0.51 eV for the saddle that limits its own easiest path, and on the same structures, with no atom moved, a second potential, PET-OMat, has 0.20 eV."]}, "run_times": {"this_calculation": ["The learned potential PET-MAD, relaxations and nudged elastic bands for an interstitial's hops (55 atoms, at least 5 paths, minima and saddles relaxed again with 325 atoms): 8.7 min on 16 vCPUs (AMD EPYC).", "The learned potential PET-MAD, finite-difference Hessian to precondition DFT's steps, 3 runs (55 atoms): 34 s each on 4 vCPUs (AMD EPYC), summing to 1.7 min.", "r²SCAN single point, 27 runs (55 atoms, 1 k-point, spin-polarised): 42 to 68 s each on 4 vCPUs, summing to 23 min.", "Together these used 4.0 vCPU-hours."]}}